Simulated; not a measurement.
{"formula": "Pd12Cu6In", "space_group": "R-3", "property": "orbital make-up of the electronic states", "method": {"name": "r²SCAN, with Löwdin's projections of the states", "program": "our DFT code", "known_error": "In our tests on 61 crystals, our DFT code and VASP agreed within 0.05 eV on a centre and 1 point on a share nine times in ten, but another choice of orbitals often changes a share by 10 to 60% of itself, and typically moves a centre by 0.1 eV, or by 0.3 for an early metal's d and 0.7 for a metal's p."}, "notes": ["Our DFT code projects the states on free atoms' orbitals, made orthogonal by Löwdin's method, and our own script averages over energy, so counts and shares are approximate.", "A shell's centre is the mean energy of the middle 80% of its filled states, over all its element's atoms, and its marks are the means around their 10% and 90% points. Its count includes its share of the bonds, so a formally empty shell has one too.", "Energies are from the Fermi level, and states are counted down to −12 eV, or −17 for In 5s and In 5p. A shell may have gaps between its marks, so its centre is a mean and needn't be a level. Weight in a distant band can pull a mark far out, and the centre too.", "Densities of states are of both spins, and are converged to about 5%, except beside narrow peaks and in dips. Those at the Fermi level are averaged over about 0.1 eV, so beside a steep edge they take in its tail.", "The rest of the states lies in shells that aren't named, such as most elements' outer s, or in no orbital, as between the atoms. Most metals' empty p shells aren't projected on, so their neighbours' counts and shares take in part of that weight.", "These states are calculated without spin–orbit coupling, which would split In 5p."], "values": {"filled_shells": {"Pd 4d": {"electrons_per_atom": 9.4, "centre_eV": -2.56, "lower_mark_eV": -4.5, "upper_mark_eV": -0.6}, "Cu 3d": {"electrons_per_atom": 9.8, "centre_eV": -2.08, "lower_mark_eV": -3.7, "upper_mark_eV": -0.8}, "In 5s": {"electrons_per_atom": 1.1, "centre_eV": -6.57, "lower_mark_eV": -7.8, "upper_mark_eV": -2.0}, "In 5p": {"electrons_per_atom": 2.0, "centre_eV": -3.75, "lower_mark_eV": -5.6, "upper_mark_eV": -1.2}}, "states_at_the_fermi_level_per_eV_per_atom": 0.63, "mean_states_per_eV_per_atom_in_ranges_from_the_fermi_level": {"−1.5 to 0 eV": 1.83, "−0.3 to 0 eV": 0.96, "0 to 0.3 eV": 0.39, "0 to 1.5 eV": 0.3}, "shares_at_the_fermi_level_percent": {"Pd 4d": 79, "Cu 3d": 9, "In 5p": 1, "the rest": 10}, "states_at_the_fermi_level_per_eV_per_atom_of_its_element": {"Pd 4d": 0.8, "Cu 3d": 0.18, "In 5s": 0.049, "In 5p": 0.17}}, "structure": {"cell": {"a": 11.832, "c": 6.665}, "sites": [["Pd", "18f", 0.0123, 0.1422, 0.6621], ["Pd", "18f", 0.0646, 0.5594, 0.6718], ["Cu", "18f", 0.0336, 0.2801, 0.3288], ["In", "3a", 0, 0, 0]], "relaxed_in": "r²SCAN", "starting_structure": "a calculated one from the Alexandria database"}, "ground_state": {"method": "r²SCAN", "program": "our DFT code", "energy_above_hull_meV_per_atom": 31, "magnetic_order": "none"}, "notes_on_the_results": {"notes": ["Within 1.5 eV of the Fermi level the density of states, per eV and atom and averaged over about 0.1 eV, is highest (2.39) at the lower end of that range. Within 1.5 eV of the Fermi level it is lowest (0.20) at +1.20 eV."]}, "run_times": {"this_property": ["Our DFT code, r²SCAN single point with density of states (19 atoms, 7×7×7 k-mesh, 12×12×12 k-mesh for the density of states): 2.4 min on 16 vCPUs (Intel Xeon)."]}}